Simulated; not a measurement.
{"formula": "HoErO2S", "space_group": "P3m1", "property": "refractive index and optical absorption", "method": {"name": "r²SCAN by independent particles, moved to HSE06's gap, without excitons, local fields, phonons or spin–orbit coupling", "program": "our DFT code", "known_error": "We have no test with 4f electrons held in the core, and in our tests on 54 other crystals with direct gaps over 1.2 eV, it missed the refractive index measured below the gap by 3% on average."}, "notes": ["The 4f electrons of Ho and Er are held in the core, so every transition from or to them is missing, and the real crystal can absorb light below these onsets.", "The remaining notes are on the crystal's structure and ground state.", "Ho and Er are calculated as trivalent, with their 4f electrons held in the core, so those moments and levels are left out. Their PAW files are pslibrary's, regenerated with an added f projector that was set by agreement with VASP.", "The gap in r²SCAN is usually too narrow, but the 4f levels that are left out, above all Pr's and Tb's, can really lie inside a wide gap, and make the real one narrower still."], "structure": {"cell": {"a": 3.75, "c": 6.537}, "sites": [["Ho", "1a", 0, 0, 0], ["Er", "1b", "1/3", "2/3", 0.433], ["O", "1a", 0, 0, 0.3466], ["O", "1b", "1/3", "2/3", 0.0888], ["S", "1c", "2/3", "1/3", 0.7156]], "relaxed_in": "r²SCAN", "starting_structure": "a calculated one from the Open Quantum Materials Database"}, "values": {"refractive_index_at_long_wavelengths": 2.16, "electronic_permittivity": 4.65, "refractive_index_at_589_nm": 2.21, "birefringence_at_long_wavelengths": 0.001, "birefringence_at_589_nm": 0.0, "abbe_number": 31, "onset_of_direct_absorption_at_1_per_μm_eV": 4.8, "onset_above_band_gap_eV": 0.66, "onset_of_direct_absorption_at_10_per_μm_eV": 5.59, "direct_absorption_at_589_nm_per_μm": 0, "efficiency_of_an_ideal_solar_cell_0.5_μm_thick_by_direct_absorption_percent": 0.0}, "ground_state": {"method": "r²SCAN", "program": "our DFT code", "energy_above_hull_meV_per_atom": 0, "magnetic_order_without_4f_moments": "none"}, "notes_on_the_results": {"notes": ["Every transition is moved up by 0.63 eV, which makes the least direct gap 4.31 eV, as in HSE06. The band gap in HSE06 is 4.14 eV, and without phonons nothing is absorbed between the two.", "The transition across r²SCAN's least direct gap, at Γ, is weak: its Kane energy 2|p|²/m is 0.03 eV, as a mean over polarisations (0.04 across c and 0.00 along c). That is summed over the 2 transitions within about 0.03 eV of the lowest. The first transition at that point whose mean Kane energy is 1 eV or more lies 0.34 eV higher.", "Direct absorption that is under 1 per μm, but can still matter in a thick piece, begins at the least direct gap of 4.31 eV.", "Some polarisation reaches 1 per μm at 4.68 eV, and at 4.93 eV all of them do, a spread of 0.25 eV. By axis, it is first reached at 4.93 eV across c and 4.68 eV along c.", "Up to 11 eV, the mean ε₂, smoothed by 0.1 eV, has a peak of 11 at 8.4 eV.", "The onsets share the error of HSE06's gap. In our tests on crystals other than halides to which it gave 4 to 6 eV, HSE06 missed 14 measured band gaps by 0.4 eV on average, nearly always too narrow, and 28 edges of absorption by as much, either way."]}, "run_times": {"this_property": ["Our DFT code, HSE06 single point with band energies (5 atoms, 75 k-points, bands at 3 k-points): 13 s on 16 vCPUs (Intel Xeon).", "Our DFT code, r²SCAN single point with independent-particle optics (5 atoms, 243 k-points, 48 bands, k·p interpolation between the k-points): 29 s on 4 vCPUs (Intel Xeon).", "Our DFT code, r²SCAN single point with independent-particle optics (5 atoms, 243 k-points, 1 k-point for the optics, 20 empty bands): 11 s on 4 vCPUs (Intel Xeon).", "Together these used 6.1 vCPU-minutes."]}}